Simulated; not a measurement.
{"formula": "Ba2FeSbS5", "space_group": "Pnma", "property": "surface energy and band edges", "of": {"face": "(1 0 0)", "termination": "S, with Sb at 0.34 Å beneath it as cut"}, "method": {"name": "r²SCAN+rVV10 on a slab, with HSE06 for the band edges that are marked so", "program": "dft", "known_error": "Magnets with a gap are untested, and on ten faces of other crystals ionisation energies were on average 0.8 eV too low in r²SCAN and 0.4 eV off in HSE06, and up to 1.7 and 1.1 too low."}, "notes": ["The slab was started in the crystal's magnetic order, and no other was tried at the face.", "The band edges are the crystal's own, and leave out the face's states in the gap.", "The moments are sizes, for each element's outermost atoms, however deep those lie. Each is within a sphere whose radius is about 0.4 of its atom's shortest bond, so a change in that bond at the face changes the value by that alone.", "The cut isn't flat, but goes round some atoms.", "The cut breaks 10.2 Ba–S (3.28 to 3.34 Å) bonds per nm², besides 7.6 Sb–S (3.13 to 3.23 Å) contacts, for the two new faces together.", "The slab's atoms weren't shaken in DFT, so any distortion that orders the orbitals at the face may have been missed. In our tests with a U on six faces whose ions have a choice of orbitals, shaking lowered two surface energies, by 12 and 23%.", "The slab is bare and stoichiometric. A learned potential (PET-OMat) chose its cut and starting positions, from which r²SCAN+rVV10 relaxed it, with its middle held. A reconstruction may have been missed.", "The values leave out spin–orbit coupling.", "The remaining notes are on the crystal's structure and ground state.", "Without a U, the gap in r²SCAN+rVV10 of a compound with moments on an open d shell can be several times too narrow.", "r²SCAN+rVV10 can choose the wrong magnetic order, or give one to a crystal that really has none."], "values": {"surface_energy_J_per_m2": 0.5, "ionisation_energy_eV": 5.83, "electron_affinity_eV": 4.5, "ionisation_energy_hse06_eV": 6.3, "electron_affinity_hse06_eV": 4.04, "gap_at_face_eV": 1.13, "filled_surface_states_above_valence_top_eV": 0.21, "tensile_surface_stress_averaged_over_directions_N_per_m": 0.2, "outer_atoms_move_out_from_slab_middle_A": {"S": -0.24}, "moment_within_spheres_of_topmost_atoms_μB": {"Fe": 3.5}, "their_moment_within_spheres_in_the_crystal_μB": {"Fe": 3.46}}, "structure": {"cell": {"a": 12.097, "b": 8.847, "c": 8.906}, "sites": [["Ba", "8d", 0.1768, 0.0075, 0.12], ["Fe", "4c", 0.4051, 0.25, 0.3282], ["Sb", "4c", 0.4781, 0.25, 0.9792], ["S", "4c", 0.0063, 0.25, 0.9665], ["S", "4c", 0.2256, 0.25, 0.3841], ["S", "4c", 0.2893, 0.25, 0.8815], ["S", "8d", 0.0543, 0.5489, 0.678]], "relaxed_in": "r²SCAN+rVV10", "starting_structure": "a measured one from the Crystallography Open Database", "slab": {"atoms": 144, "thickness_A": 24.2, "surface_cell": {"a": 8.91, "b": 17.69, "gamma": 90.0}}}, "ground_state": {"method": "r²SCAN+rVV10", "program": "dft", "energy_above_hull_meV_per_atom": 0, "magnetic_order": "antiferromagnetic"}, "run_times": {"this_property": ["The learned potential PET-OMat, first guess at the structure, which DFT may not use (72 atoms): 13 s on 4 vCPUs (AMD EPYC).", "The learned potential PET-OMat, screening and relaxations of candidate slabs, 5 runs: from 10 s (at most 96 atoms) to 6.9 min (at most 200 atoms, 5 faces) on 16 vCPUs (AMD EPYC), summing to 13 min.", "r²SCAN+rVV10 relaxation in a fixed cell, 4 runs (spin-polarised, cell with vacuum): from 76 s (72 atoms, 2 k-points, 6 steps) to 3.8 min (144 atoms, 2 k-points, 5 steps) on 16 vCPUs (AMD EPYC), summing to 12 min.", "r²SCAN+rVV10 relaxation in a fixed cell, 2 runs (216 atoms, spin-polarised, cell with vacuum, 4 steps): 2.2 min (1 k-point) and 3.7 min (2 k-points) on 32 vCPUs (AMD EPYC).", "r²SCAN+rVV10 single point, 11 runs (spin-polarised): from 38 s (72 atoms, 9 k-points) to 5.5 min (216 atoms, 3 k-points, cell with vacuum) on 16 vCPUs (AMD EPYC), summing to 24 min.", "r²SCAN+rVV10 single point (216 atoms, 4 k-points, spin-polarised, cell with vacuum): 8.0 min on 32 vCPUs (Intel Xeon).", "r²SCAN+rVV10 single point with band energies (216 atoms, 4 k-points, bands at 14 k-points, spin-polarised, cell with vacuum): 25 min on 32 vCPUs (Intel Xeon).", "r²SCAN+rVV10 single point with band energies, 3 runs (spin-polarised): from 26 s (72 atoms, 9 k-points, bands at 1 k-point) to 20 min (216 atoms, 3 k-points, bands at 11 k-points, cell with vacuum) on 16 vCPUs (AMD EPYC), summing to 33 min.", "HSE06 single point with band energies (72 atoms, 2 k-points, bands at 1 k-point, spin-polarised): 37 s on 32 vCPUs (AMD EPYC).", "HSE06 single point, 2 runs (spin-polarised, cell with vacuum): 5.2 min (72 atoms, 2 k-points) and 10 min (144 atoms, 1 k-point) on 16 vCPUs (AMD EPYC).", "HSE06 single point, out of memory (144 atoms, 2 k-points, spin-polarised, cell with vacuum): 19 s on 16 vCPUs (AMD EPYC).", "Together these used 47 vCPU-hours.", "These runs were for 3 cuts of its faces together."]}}